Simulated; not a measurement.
{"formula": "CoAl", "space_group": "Pm-3m", "property": "relaxed structure and ground state", "method": {"name": "BLYP", "program": "dft", "in_general": "The crystal is relaxed with density functional theory in a plane-wave PAW code, using BLYP, a GGA functional, with spin. DFT starts from a learned potential's guess (PET-MAD or PET-OMat) where that lies near the starting structure, and from the starting structure too where the guess goes far. A few collinear magnetic orders are tried wherever a moment survives, and the relaxation keeps the starting symmetry unless such an order lowers it. All this is at 0 K, for perfectly ordered crystals, without zero-point energy, spin–orbit coupling, a Hubbard U or long-range dispersion forces."}, "values": {"volume_Å3_per_atom": 11.91, "density_g_per_cm3": 5.99, "formation_energy_eV_per_atom": -0.589, "band_gap_eV": 0.0, "magnetic_order": "none"}, "structure": {"cell": {"a": 2.878}, "sites": [["Co", "1a", 0, 0, 0], ["Al", "1b", 0.5, 0.5, 0.5]], "relaxed_in": "BLYP", "starting_structure": "a calculated one from the Open Quantum Materials Database", "before_relaxation": {"space_group": "Pm-3m", "cell": {"a": 2.82}, "sites": [["Co", "1a", 0, 0, 0], ["Al", "1b", 0.5, 0.5, 0.5]]}}, "notes_on_the_results": {"notes": ["Relaxed CoAl: space group Pm-3m, 2 atoms in the primitive cell, 11.91 Å³ per atom, 5.99 g/cm³", "Neighbours: Co has 8 Al at 2.49 Å and 6 Co at 2.88 Å. Al has 8 Co at 2.49 Å and 6 Al at 2.88 Å.", "Formation energy: −0.589 eV per atom, from ferromagnetic hcp Co (space group P6_3/mmc) and fcc Al (space group Fm-3m).", "Magnetism: no moments. No lower state came from starting with parallel or opposed spins.", "Band gap (BLYP): none, so it is a metal. The density of states at the Fermi level, averaged over about 0.1 eV, is 0.42 per eV per atom."]}, "run_times": {"this_calculation": ["BLYP single point, 10 runs: from 3 s (2 atoms, 500 k-points, spin-polarised) to 7 s (4 atoms, 1,728 k-points, spin-polarised, light settings) on 4 vCPUs (AMD EPYC), summing to 45 s.", "BLYP relaxation, 2 runs (2 atoms): 6 s (4,000 k-points, 5 steps) and 6 s (8,788 k-points, 4 steps) on 4 vCPUs (AMD EPYC).", "BLYP single point with band energies (2 atoms, 2,048 k-points, bands at 288 k-points): 4 s on 4 vCPUs (AMD EPYC).", "Together these used 4.1 vCPU-minutes."]}}